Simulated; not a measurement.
{"formula": "VRh6Sn", "space_group": "P4/mmm", "property": "optical response and colour of a metal", "method": {"name": "r²SCAN", "program": "dft", "known_error": "In our tests on 21 metals, its reflectance near 633 nm missed the measured one by 4 percentage points in the median, but by 19 to 28 in copper, TiN and AuAl₂, and in an earlier test by 38 in VN."}, "notes": ["The spectrum is that of independent particles, without local fields or spin–orbit coupling. The free electrons' damping isn't calculated, but taken as 0.1 eV. The transitions between bands are smeared by 0.1 eV, and their lifetimes, which would smooth peaks and dips, are left out.", "A reflectance is a flat surface's at normal incidence, and the colour is that of its mirror reflection in daylight. They and ε are means over polarisations. The film is free-standing and has that mean ε, and the sunlight is AM1.5G. The sphere is far smaller than the wavelength, and a value for a range is a mean over photon energy.", "The lowest plasmon is taken as the first energy at which ε₁ rises through zero with an ε₂ under 2, or under 5 if that zero is sharp. The strongest peak of energy loss can lie far higher. Over 8 eV ε₁ often grazes zero, so the plasmon can be many eV wide, and another zero could have counted. Its energy hasn't been tested against measurement."], "values": {"unscreened_plasma_energy_of_free_electrons_eV": 4.54, "least_unscreened_plasma_energy_over_polarisations_eV": 3.74, "polarisation_of_plasmon_and_onset": "across c", "lowest_plasmon_eV": 21.28, "interband_onset_eV": null, "reflectance_percent": {"450 nm": 72, "550 nm": 73, "633 nm": 73, "650 nm": 72}, "permittivity_at_633_nm": {"ε1": -17, "ε2": 54}, "interband_ε2": {"0.5 eV": 80, "0.75 eV": 51, "1 eV": 61, "1.25 eV": 67, "1.5 eV": 63, "2 eV": 51, "3 eV": 18, "5 eV": 6.1}, "plasmonic_quality_−ε1/ε2_at_633_nm": 0.31, "colour_CIELAB": {"L*": 89, "a*": 0, "b*": 1, "C*": 1}, "sunlight_absorbed_by_an_opaque_piece_percent": 29, "daylight_through_a_10_nm_film_percent": 9, "width_of_hyperbolic_range_eV": 0.0, "absorption_of_a_small_sphere_in_water_um2_per_um3": {"400 to 700 nm": 7.6, "700 to 1350 nm": 2.2}, "mean_interband_ε2_from_800_to_2500_nm": 62}, "structure": {"cell": {"a": 3.845, "c": 7.715}, "sites": [["V", "1a", 0, 0, 0], ["Rh", "1c", 0.5, 0.5, 0], ["Rh", "1d", 0.5, 0.5, 0.5], ["Rh", "4i", 0, 0.5, 0.2344], ["Sn", "1b", 0, 0, 0.5]], "relaxed_in": "r²SCAN", "starting_structure": "a calculated one from the Alexandria database"}, "ground_state": {"method": "r²SCAN", "program": "dft", "energy_above_hull_meV_per_atom": 0, "magnetic_order": "none"}, "notes_on_the_results": {"notes": ["The free electrons' plasma energy is 4.54 eV (4.9 across c and 3.7 along c). The plasmon is given for light polarised across c, where the crystal conducts best. That polarisation's ε₁ first rises through zero at 0.71 eV, but with an ε₂ of 50 that is too damped to count as a plasmon. The lowest zero that is sharp, or has little loss, is the plasmon at 21.28 eV.", "Up to 8 eV, the mean ε₂ of the transitions between bands has a local peak of 66 at 1.3 eV. For light polarised across c, the ε₂ of the transitions between bands is already over 1 at 0.3 eV, the lowest energy that is looked at, so no onset is given. A clear window, in which it stays under 1 just above the plasmon, is looked for only where the plasmon lies under 5 eV.", "At 633 nm, depending on the polarisation, it reflects 74% across c and 71% along c, a contrast of 2 points by the unrounded values.", "The absorption of a small sphere of it in water has no strong, clear peak between 0.5 and 5 eV, but rises to 83 μm² per μm³ by 5 eV. The sphere's plasmon needs ε₁ near −3.5 and a small ε₂.", "From 1.60 eV to 1.79 eV, ε₁ is negative for one polarisation and positive for another, and that is the widest of several such stretches. But to count as hyperbolic it has to be larger in size than ε₂ in both, and no such range is 0.05 eV wide. Within that stretch it comes nearest at 1.68 eV, where ε is −5.9 + 65i across c and 3.9 + 52i along c."]}, "run_times": {"this_property": ["r²SCAN single point with independent-particle optics (8 atoms, 512 k-points, 137 bands, k·p interpolation between the k-points): 90 s on 4 vCPUs (AMD EPYC)."]}}